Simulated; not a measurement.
{"formula": "Ge3N4", "space_group": "P6_3/m", "property": "point defect", "of": {"defect": "interstitial N"}, "method": {"name": "r²SCAN supercell at one k-point, searched from several starting structures in PBEsol, relaxed in VASP, given its energies by single points in our DFT code, corrected for its size, and set against HSE06's band edges", "program": "VASP 6.6.1 for the supercells' structures, with our DFT code for their energies, our DFT code for the band edges and the permittivity, and pydefect 0.10.1 for the correction", "known_error": "This sort of defect wasn't checked systematically, but donors' levels deeper than 0.1 eV were 0.4 eV from measured ones on average, and anion vacancies' 0.6 eV; formation energies were 0.5 eV off for Schottky and Frenkel pairs, nearly all in halides, and a like calculation of neutral oxygen vacancies was 0.8 eV off. All those tests but the oxygen vacancies' had VASP's energies for the supercells, and not our DFT code's. The cells weren't relaxed again in our DFT code, which would usually change the energies only slightly. A capture's relaxation and emission peak are more sensitive to that."}, "notes": ["Charges from +3 to −3 were calculated, in a supercell of 84 atoms whose images lie 10.1 Å apart. There, at one mean-value k-point, away from Γ, VASP relaxed 20 defect structures with PBEsol, and then, with r²SCAN, the best at each charge that the defect held. A relaxation stops, often at its first step in the second functional, once it is predicted to gain under 4 meV more in the first or 8 meV in the second, and that gain is counted. One that runs out of steps may have up to 50 meV left. The size correction (after Kumagai and Oba) uses a static permittivity of 9.2 to 9.4 by axis.", "The remaining notes are on the crystal's structure and ground state.", "The gap in r²SCAN is typically 20 to 30% too narrow, by our tests."], "caution": "Some of these results are doubtful; see the notes after them.", "values": {"host_band_gap_eV": 3.7, "stable_charges": [3, 1, 0, -1, -3], "further_charges_may_be_stable": true, "transition_levels": [{"charges": "+3/+1", "above_valence_band_eV": 0.89, "below_conduction_band_eV": 2.81}, {"charges": "+1/0", "above_valence_band_eV": 1.85, "below_conduction_band_eV": 1.85}, {"charges": "0/-1", "above_valence_band_eV": 2.25, "below_conduction_band_eV": 1.45}, {"charges": "-1/-3", "above_valence_band_eV": 3.01, "below_conduction_band_eV": 0.69}], "formation_energy_with_fermi_level_at_valence_band_top_eV": {"+3": 1.39, "+2": 2.33, "+1": 3.17, "0": 5.02, "-1": 7.28, "-3": 13.29}, "formation_energy_with_fermi_level_in_mid_gap_eV": 5.02, "growth_for_these_energies": {"chemical_potentials_from_elements_at_0_K_eV": {"N": -0.29}, "in_equilibrium_with": ["elemental Ge"]}, "unpaired_electrons": {"+3": 0, "+1": 0, "0": 1, "-1": 0, "-3": 0}}, "structure": {"cell": {"a": 8.044, "c": 3.08}, "sites": [["Ge", "6h", 0.1714, 0.4063, 0.25], ["N", "2c", "1/3", "2/3", 0.25], ["N", "6h", 0.3306, 0.3028, 0.25]], "relaxed_in": "r²SCAN", "starting_structure": "a calculated one from the Materials Project"}, "ground_state": {"method": "r²SCAN", "program": "our DFT code", "energy_above_hull_meV_per_atom": 0, "magnetic_order": "none"}, "notes_on_the_results": {"notes": ["Aligned by the mean electrostatic potential, HSE06's valence-band top lies 0.63 eV below r²SCAN's, and its conduction-band bottom 0.33 eV above r²SCAN's, whose gap is 2.74 eV with the supercell's settings. Unless it is said below, a deep level stays put while those edges move, so its depth changes by that edge's shift.", "The formation energies and levels are from single points in our DFT code with r²SCAN, at the same k-point, on the structures that VASP relaxed: the perfect cell's and the defect's at charges of +3, +2, +1, 0, −1, −2 and −3, and also as the trapped hole distorts it. The elements' energies are our DFT code's too, as the chemical potentials are. The structures, the spins, the orbitals that decide which states count and the relaxation that follows a capture are VASP's. So are r²SCAN's own gap and band edges above.", "The level (+3/+1) takes more than one electron at once, but there the charge +2 lies 0.06 eV higher, so near that a negative U isn't shown. The level (−1/−3) takes more than one electron at once (negative U), and there the charge −2 lies 0.45 eV higher with its hole self-trapped (and its self-interaction taken out).", "At a charge of −3, it has 3 Ge at 1.91 to 1.96 Å, and one N atom has moved 0.9 Å away from it. At a charge of −1, it has 1 N at 1.39 Å, and one N atom has moved 1.0 Å away from it. At a charge of 0, with one unpaired electron and 73% of the atoms' spin on two N, it has 1 N at 1.33 Å, and one N atom has moved 0.7 Å away from it. At a charge of +1, it has 1 N at 1.23 Å, and one Ge atom has moved 0.8 Å away from it. At a charge of +3, it has 1 N at 1.12 Å, and 2 Ge atoms have moved 1.1 to 1.2 Å away from it.", "By these energies the crystal can't form from N₂ at 1000 K and 1 bar (−1.03 eV for N), so the growth that needs the least of that gas is taken, whether or not it is the best. From its element at 0 K, whatever else that would form, it costs 0.29 eV less.", "The search stops at a charge of +3, though the defect has more electrons to lose. So a level may be missing, and the formation energy too high where the Fermi level is low.", "With the Fermi level at the valence-band top, the formation energy is 10.74 eV at a charge of −2. By these runs that charge is never stable.", "The size correction reaches 1.8 eV, so the energy at a charge of +3 is less sure. Each charge's spin was chosen in PBEsol, at a k-point that splits degenerate levels, so a higher one may be the true one. Only its likeliest places were calculated, so a lower one may have been missed. Only the nearest neighbours are listed, so longer bonds may be left out. HSE06 often makes so wide a gap too narrow, by a few tenths of an eV or, in the widest, by over 2 eV, so levels may lie further from one edge or both than is given, and one just inside the true gap may be missed. The edges' error also passes into the formation energies of charged states, and of those with a shallow or localised carrier.", "At some charges this defect may be lower with a carrier that traps itself beside it, since such a trap wasn't sought at every charge. So the values that this is likeliest to change aren't given, and the others are for the structures that were found."]}, "run_times": {"this_property": ["Our DFT code, r²SCAN single point, 10 runs: from 7 s (14 atoms, 72 k-points) to 2.0 min (85 atoms, 1 k-point, spin-polarised, charged cell) on 4 vCPUs, summing to 12 min.", "Our DFT code, HSE06 single point (14 atoms, 72 k-points): 19 s on 16 vCPUs (AMD EPYC).", "Our DFT code, r²SCAN single point with band energies, 2 runs (14 atoms, 160 k-points): 11 s (bands at 4 k-points) and 23 s (bands at 16 k-points) on 4 vCPUs.", "Our DFT code, r²SCAN DFPT Γ-point phonons, permittivity and Born charges with their ground state (14 atoms, 144 k-points, further k-points of its own for the field's response): 40 s on 16 vCPUs (AMD EPYC).", "pydefect, finite-size charge corrections, 34 runs: 2 to 4 s each on 4 vCPUs (AMD EPYC), summing to 83 s.", "Its runs, timed or not, include those on the perfect crystal, and any on an element, but not those behind its hull of competing phases."]}}